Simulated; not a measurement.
{"formula": "Nb2WCr", "space_group": "P4/mmm", "property": "magnetic moments under pressure", "method": {"name": "r²SCAN, from cells of slightly less and more volume with the shape and atoms relaxed, at 0 K", "program": "dft", "known_error": "In our tests of r²SCAN on three strongly magnetic metals, the net moment's fall with pressure was within 12% of the measured one in two of them, but three times too small in YFe₂, and in 29 crystals whose d ln m/d ln V was 1 or more, another meta-GGA found no magnetic order in half, and typically differed by a factor of two in the rest."}, "notes": ["The values leave out spin–orbit coupling.", "The remaining notes are on the crystal's structure and ground state.", "r²SCAN puts the magnetic metals Cr, Fe and Co too low in energy beside many of their compounds, so one that has been made can seem unstable, most of all where that element is among its competing phases.", "r²SCAN can give a metal moments that are too large, or that the real one lacks, and can choose the wrong order."], "caution": "Some of these results are doubtful; see the notes after them.", "structure": {"cell": {"a": 3.17, "c": 6.347}, "sites": [["Nb", "2g", 0, 0, 0.2566], ["W", "1c", 0.5, 0.5, 0], ["Cr", "1d", 0.5, 0.5, 0.5]], "relaxed_in": "r²SCAN", "starting_structure": "a calculated one from the Alexandria database"}, "values": {"log_moment_slope_with_log_volume": 10.8, "hydrostatic_bulk_modulus_GPa": 180}, "ground_state": {"method": "r²SCAN", "program": "dft", "energy_above_hull_meV_per_atom": 124, "magnetic_order": "antiferromagnetic"}, "notes_on_the_results": {"notes": ["With 2% less and more volume (steps of 0.02 in ln V), and the shape and atoms relaxed, in the same magnetic order, the pressure changes by +3.76 and −3.44 GPa, which is a bulk modulus of 180 GPa. Each 1% of volume changes a by 0.33% and c by 0.33%.", "The integral of the spin density's size, which is 0.49 μB per atom, changes by −23.72% when squeezed and by +19.29% when stretched, so d ln m/d ln V is 10.75.", "Its elastic constants didn't settle whether the structure is mechanically stable, and these results are for it with its symmetry kept."]}, "run_times": {"this_property": ["r²SCAN relaxation in a fixed cell, 9 runs (8 atoms, 676 k-points, spin-polarised): from 15 s to 49 s (both of those: 3 steps) on 16 vCPUs, summing to 4.9 min."]}}